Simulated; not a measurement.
{"formula": "Li2AgAsO4", "space_group": "I-42m", "property": "effective masses", "method": {"name": "r²SCAN without spin–orbit coupling or phonons, as the bare bands' conductivity masses, averaged over each edge's carriers at 300 K", "program": "The DFT code and BoltzTraP2 26.3.1", "known_error": "In our tests against HSE06 with spin–orbit coupling, r²SCAN's mean masses were 8% off for the electrons of 12 semiconductors and 13% off for the holes of nine, which were mostly too light."}, "notes": ["A carrier's mass is the harmonic mean over directions.", "The distance to the next band is the least at one k-point, among the states within 0.1 eV of the edge.", "Coordinates of k are in the reciprocal axes of the conventional cell.", "The remaining notes are on the crystal's structure and ground state.", "r²SCAN puts Cu's and Ag's filled d levels too high, so such a compound's gap is typically 0.8 to 1.5 eV too narrow, and can close."], "values": {"electron_mass_mₑ": 0.41, "electron_masses_by_direction_mₑ": {"in the ab plane": 0.4, "along c": 0.41}, "electron_density_of_states_mass_mₑ": 0.4, "effective_density_of_conduction_states_at_300_K_per_cm3": 6.3e+18, "conduction_bottom_at": "Γ", "distance_to_the_next_conduction_band_eV": 4.11, "hole_mass_mₑ": 2.1, "hole_masses_by_direction_mₑ": {"in the ab plane": 1.5, "along c": 7.6}, "hole_density_of_states_mass_mₑ": 6.5, "effective_density_of_valence_states_at_300_K_per_cm3": 4.2e+20, "valence_top_at": "near k = (0.62, 0, 0)", "distance_to_the_next_valence_band_eV": 0.81}, "structure": {"cell": {"a": 4.942, "c": 7.62}, "sites": [["Li", "4d", 0, 0.5, 0.25], ["Ag", "2a", 0, 0, 0], ["As", "2b", 0, 0, 0.5], ["O", "8i", 0.1956, 0.1956, 0.368]], "relaxed_in": "r²SCAN", "starting_structure": "a calculated one from the Alexandria database"}, "ground_state": {"method": "r²SCAN", "program": "dft", "energy_above_hull_meV_per_atom": 22, "magnetic_order": "none"}, "run_times": {"this_property": ["r²SCAN single point with band energies, 5 runs (8 atoms, 5×5×5 k-mesh): from 7 s (bands at 1 k-point) to 22 s (bands at 253 k-points) on 4 vCPUs (Intel Xeon), summing to 70 s.", "r²SCAN single point with band energies, 2 runs (8 atoms, 5×5×5 k-mesh, bands at 320 k-points): 8 to 16 s each on 16 vCPUs (Intel Xeon).", "BoltzTraP2, band interpolation and Boltzmann transport (8 atoms, 2 bands, 581 irreducible k-points): 30 s on 4 vCPUs (AMD EPYC).", "Together these used 13 vCPU-minutes."]}}